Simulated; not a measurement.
{"formula": "V2Pt9Ag", "space_group": "P4/mmm", "property": "electric field gradients and quadrupole couplings", "method": {"name": "r²SCAN", "program": "dft", "known_error": "In our tests on 74 crystals, none a known magnet or with a U, 83 quadrupole couplings lay typically 10% from the measured ones, but small ones can be far off, and in four salts with nearly degenerate d orbitals Fe's Mössbauer splittings were mostly 1.6 to 3 times too large."}, "notes": ["Spin–orbit coupling is left out, which can move the gradients at and beside Pt. In our tests it moved some heavy elements' by next to nothing, and Bi's in Bi₂Se₃ by over half.", "The gradients are those of the magnetic state, whose order, uneven filling of the orbitals or slight distortion can give a site a gradient or an asymmetry that the structure's symmetry forbids.", "The remaining notes are on the crystal's structure and ground state.", "r²SCAN can give a metal moments that are too large, or that the real one lacks, and can choose the wrong order."], "caution": "Some of these results are doubtful; see the notes after them.", "values": {"sites": null}, "structure": {"cell": {"a": 3.91, "c": 11.801}, "sites": [["V", "2g", 0, 0, 0.3284], ["Pt", "1c", 0.5, 0.5, 0], ["Pt", "2e", 0, 0.5, 0.5], ["Pt", "2h", 0.5, 0.5, 0.338], ["Pt", "4i", 0, 0.5, 0.1762], ["Ag", "1a", 0, 0, 0]], "relaxed_in": "r²SCAN", "starting_structure": "a calculated one from the Alexandria database"}, "ground_state": {"method": "r²SCAN", "program": "dft", "energy_above_hull_meV_per_atom": 5, "magnetic_order": "antiferromagnetic"}, "notes_on_the_results": {"notes": ["The gradients are for atoms at rest. Vzz is the tensor's principal value of largest size, in 10²¹ V/m², and η its asymmetry. A site's number counts its element's sites in the structure's order. None is given as a value, since a gradient at Pt didn't settle.", "The gradient at Pt1 didn't settle, since its Vzz of about −0.03 changes by 0.04 on a coarser mesh of k-points.", "At Pt2, Vzz = −5.67 at right angles to c and η = 0.07.", "At Pt3, Vzz = −6.95 along c and η = 0.", "At Pt4, Vzz = −6.90 at right angles to c and η = 0.53.", "By Löwdin's projections, Pt2's d orbitals hold 8.95 electrons, and dxy + dx²−y² − (dxz + dyz)/2 − dz² is +0.06, with z along the axis of Vzz; Pt3's d orbitals hold 8.92 electrons, and dxy + dx²−y² − (dxz + dyz)/2 − dz² is +0.03, with z along the axis of Vzz; Pt4's d orbitals hold 8.96 electrons, and dxy + dx²−y² − (dxz + dyz)/2 − dz² is +0.04, with z along the axis of Vzz. These counts move charge from anions to cations, so they compare only between sites with like neighbours, and to about 0.03 electron. A positive imbalance makes Vzz more positive, but uneven p orbitals, which aren't counted, often outweigh it.", "Vzz at other sites: V −2.39, Ag +3.13.", "At another element's site that isn't called unsure, a coarser mesh of k-points may change the gradient by up to a quarter, or by 0.04 × 10²¹ V/m² where it is small."]}, "run_times": {"this_property": ["r²SCAN single point with electric field gradients, 2 runs (24 atoms, spin-polarised, 800 eV cutoff): 3.0 min (324 k-points) and 5.2 min (512 k-points) on 16 vCPUs (AMD EPYC).", "r²SCAN single point (24 atoms, 324 k-points, spin-polarised): 51 s on 16 vCPUs (AMD EPYC).", "Together these used 2.4 vCPU-hours."]}}